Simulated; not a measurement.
{"formula": "GdPd3", "space_group": "Pm-3m", "property": "plasma frequency and Fermi velocity", "method": {"name": "r²SCAN", "program": "The DFT code and BoltzTraP2 26.3.1", "known_error": "In our tests on 28 metals, its plasma frequencies missed the measured ones by 13% in the median and were mostly too high, most of all in the magnets Fe and FeSn, at 1.7 and 2.6 times the measured."}, "notes": ["BoltzTraP2 interpolated the bands from 145 irreducible k-points. The sums over the Fermi surface are at 300 K, without spin–orbit coupling. The plasma frequency is Drude's, unscreened. All electrons are taken to have one mean free path λ, which isn't calculated. Correlations that make electrons heavier are left out.", "These are the figures of the magnetic order that is given, and can change much with that order.", "The remaining notes are on the crystal's structure and ground state.", "r²SCAN can choose the wrong magnetic order in a metal."], "caution": "The crystal's structure or ground state is in some doubt; see the notes after the results.", "structure": {"cell": {"a": 4.115}, "sites": [["Gd", "1a", 0, 0, 0], ["Pd", "3c", 0, 0.5, 0.5]], "relaxed_in": "r²SCAN", "starting_structure": "a measured one from the Crystallography Open Database"}, "values": {"plasma_frequency_eV": 4.52, "rms_fermi_velocity_1e5_m_per_s": 7.22, "resistivity_times_mean_free_path_1e-16_ohm_m2": 17.7}, "ground_state": {"method": "r²SCAN", "program": "dft", "energy_above_hull_meV_per_atom": 0, "magnetic_order": "antiferromagnetic", "kind_of_order_is_decided_in_this_method": false}, "notes_on_the_results": {"notes": ["On their own k-mesh, these sums have 0.26 states per eV and atom at the Fermi level.", "The remaining notes are on the crystal's structure and ground state.", "The magnetic order is undecided, since the lowest states are too close to rank with confidence."]}, "run_times": {"this_property": ["r²SCAN single point with band energies, 5 runs (8 atoms, 12×12×12 k-mesh, spin-polarised): from 11 s (bands at 29 k-points) to 27 s (bands at 320 k-points) on 16 vCPUs (AMD EPYC), summing to 99 s.", "BoltzTraP2, band interpolation and Boltzmann transport, 3 runs (8 atoms, 18 bands): from 19 s (29 irreducible k-points) to 20 s (56 irreducible k-points) on 4 vCPUs (AMD EPYC), summing to 58 s.", "Together these used 30 vCPU-minutes."]}}